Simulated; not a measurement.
{"formula": "KMnTe2", "space_group": "I-4m2", "property": "magnetic moments under pressure", "method": {"name": "r²SCAN+rVV10, from cells of slightly less and more volume with the shape and atoms relaxed, at 0 K", "program": "dft", "known_error": "In our tests of r²SCAN on three strongly magnetic metals, the net moment's fall with pressure was within 12% of the measured one in two of them, but three times too small in YFe₂, and in 29 crystals whose d ln m/d ln V was 1 or more, another meta-GGA found no magnetic order in half, and typically differed by a factor of two in the rest."}, "notes": ["The values leave out spin–orbit coupling.", "The remaining notes are on the crystal's structure and ground state.", "r²SCAN+rVV10 can give a metal moments that are too large, or that the real one lacks, and can choose the wrong order."], "caution": "The crystal's structure or ground state is in some doubt; see the notes after the results.", "structure": {"cell": {"a": 4.232, "c": 14.614}, "sites": [["K", "2a", 0, 0, 0], ["Mn", "2c", 0, 0.5, 0.25], ["Te", "4e", 0, 0, 0.359]], "relaxed_in": "r²SCAN+rVV10", "starting_structure": "a calculated one from the Materials Project"}, "values": {"log_moment_slope_with_log_volume": 0.33, "hydrostatic_bulk_modulus_GPa": 25.9}, "ground_state": {"method": "r²SCAN+rVV10", "program": "dft", "energy_above_hull_meV_per_atom": 125, "magnetic_order": "ferromagnetic"}, "notes_on_the_results": {"notes": ["With 2% less and more volume (steps of 0.02 in ln V), and the shape and atoms relaxed, in the same magnetic order, the pressure changes by +0.54 and −0.49 GPa, which is a bulk modulus of 25.9 GPa. Each 1% of volume changes a by 0.34% and c by 0.32%.", "The integral of the spin density's size, which is 1.25 μB per atom, changes by −0.66% when squeezed and by +0.66% when stretched, so d ln m/d ln V is 0.33. The net moment doesn't change.", "The remaining notes are on the crystal's structure and ground state.", "The Mn ions lie on a symmetry axis and, by a rough count from the net moment, may have their d level partly filled, and no run started from a Jahn–Teller distortion that alternates from ion to ion. So r²SCAN+rVV10 could have missed a gap that needs such a distortion, or an order of the orbitals or charges."]}, "run_times": {"this_property": ["r²SCAN+rVV10 relaxation in a fixed cell, 7 runs (4 atoms, 1,728 k-points, spin-polarised): from 16 s (1 step) to 46 s (3 steps) on 16 vCPUs (AMD EPYC), summing to 2.8 min."]}}